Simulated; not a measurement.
{"formula": "NbOBr2", "space_group": "C2", "property": "infrared spectrum", "method": {"name": "r²SCAN+rVV10, from the harmonic vibrations at Γ and the Born charges, with the response to a field in r²SCAN", "program": "dft", "known_error": "In our tests of r²SCAN on 200 measured infrared and Raman lines of 41 crystals, half of the frequencies were within 1.6% and nine in ten within 7%, soft ones worst, but no intensity was compared with a measurement."}, "notes": ["By symmetry, the optical modes are 11A + 10B, seen in both Raman and infrared spectra.", "Only a few kinds of bond are examined in naming a mode's motion, so it may also stretch others.", "The lines are at their harmonic, transverse frequencies. Stability away from Γ wasn't calculated. Intensities are areas, averaged over directions and for a mole of the formula as it's written. A relative one has the largest as 100. Brackets give the direction of the field that is absorbed. Only the main shares of the kinetic energy are given."], "caution": "The crystal's structure or ground state is in some doubt; see the notes after the results.", "structure": {"cell": {"a": 13.946, "b": 3.874, "c": 7.015, "beta": 105.41}, "sites": [["Nb", "4c", 0.0004, 0, 0.2858], ["O", "4c", 0.001, 0.5308, 0.2789], ["Br", "4c", 0.1323, 0.0418, 0.0688], ["Br", "4c", 0.1557, 0.0362, 0.584]], "relaxed_in": "r²SCAN+rVV10", "starting_structure": "a calculated one from the Materials Project"}, "values": {"infrared_active_lines": 21, "strongest_line_cm-1": 508, "its_intensity_km_per_mol": 4149, "total_intensity_km_per_mol": 4733, "highest_polar_longitudinal_frequency_cm-1": 837, "lines": [{"frequency_cm-1": 75, "symmetry": "B (⊥ b)", "relative_intensity": 0, "raman_active": true, "kinetic_energy": "Br 100%"}, {"frequency_cm-1": 83, "symmetry": "A (∥ b)", "relative_intensity": 0, "raman_active": true, "kinetic_energy": "Br 98%"}, {"frequency_cm-1": 91, "symmetry": "B (⊥ b)", "relative_intensity": 0, "raman_active": true, "kinetic_energy": "Br 100%"}, {"frequency_cm-1": 99, "symmetry": "B (⊥ b)", "relative_intensity": 0, "raman_active": true, "kinetic_energy": "Nb 89%"}, {"frequency_cm-1": 100, "symmetry": "A (∥ b)", "relative_intensity": 0, "raman_active": true, "kinetic_energy": "Br 67%, Nb 20%"}, {"frequency_cm-1": 110, "symmetry": "A (∥ b)", "relative_intensity": 3, "raman_active": true, "kinetic_energy": "Nb 55%, Br 42%"}, {"frequency_cm-1": 133, "symmetry": "A (∥ b)", "relative_intensity": 0, "raman_active": true, "kinetic_energy": "Br 76%"}, {"frequency_cm-1": 135, "symmetry": "A (∥ b)", "relative_intensity": 0, "raman_active": true, "kinetic_energy": "Br 74%"}, {"frequency_cm-1": 158, "symmetry": "B (⊥ b)", "relative_intensity": 3, "raman_active": true, "kinetic_energy": "Br 59%, O 21%, Nb 20%"}, {"frequency_cm-1": 161, "symmetry": "B (⊥ b)", "relative_intensity": 4, "raman_active": true, "kinetic_energy": "Br 53%, Nb 23%, O 23%"}, {"frequency_cm-1": 179, "symmetry": "B (⊥ b)", "relative_intensity": 0, "raman_active": true, "kinetic_energy": "Br 89%"}, {"frequency_cm-1": 191, "symmetry": "A (∥ b)", "relative_intensity": 0, "raman_active": true, "kinetic_energy": "O 39%, Nb 34%, Br 27%"}, {"frequency_cm-1": 193, "symmetry": "A (∥ b)", "relative_intensity": 0, "raman_active": true, "kinetic_energy": "Br 83%"}, {"frequency_cm-1": 210, "symmetry": "B (⊥ b)", "relative_intensity": 0, "raman_active": true, "kinetic_energy": "O 48%, Br 34%, Nb 18%"}, {"frequency_cm-1": 227, "symmetry": "B (⊥ b)", "relative_intensity": 0, "raman_active": true, "kinetic_energy": "O 89%"}, {"frequency_cm-1": 232, "symmetry": "A (∥ b)", "relative_intensity": 0, "raman_active": true, "kinetic_energy": "O 67%, Br 28%"}, {"frequency_cm-1": 237, "symmetry": "A (∥ b)", "relative_intensity": 0, "raman_active": true, "kinetic_energy": "Br 34%, Nb 33%, O 33%"}, {"frequency_cm-1": 270, "symmetry": "A (∥ b)", "relative_intensity": 0, "raman_active": true, "kinetic_energy": "Nb 77%"}, {"frequency_cm-1": 293, "symmetry": "B (⊥ b)", "relative_intensity": 2, "raman_active": true, "kinetic_energy": "Nb 62%, Br 34%"}, {"frequency_cm-1": 501, "symmetry": "B (⊥ b)", "relative_intensity": 0, "raman_active": true, "kinetic_energy": "O 92%", "motion": "stretches Nb–O"}, {"frequency_cm-1": 508, "symmetry": "A (∥ b)", "relative_intensity": 100, "raman_active": true, "kinetic_energy": "O 91%", "motion": "stretches Nb–O"}]}, "ground_state": {"method": "r²SCAN+rVV10", "program": "dft", "energy_above_hull_meV_per_atom": 0, "magnetic_order": "none"}, "notes_on_the_results": {"notes": ["The Born charges, as means over directions and each element's atoms, are 4.88 for Nb, −3.23 for O and −0.83 for Br. A line's dipole needn't follow from the mean Born charges, since their principal values run from 2.38 to 8.35 for Nb, from −7.65 to −0.76 for O and from −2.13 to −0.28 for Br.", "The remaining notes are on the crystal's structure and ground state.", "At its size, the gap in r²SCAN+rVV10 is typically 20 to 40% too narrow, by our tests, and can be under half the real one."]}, "run_times": {"this_property": ["r²SCAN+rVV10 finite-difference Γ-point phonons with their ground state (8 atoms, 135 k-points): 74 s on 16 vCPUs (AMD EPYC).", "r²SCAN DFPT permittivity and Born charges with their ground state (8 atoms, 135 k-points, further k-points of its own for the field's response): 33 s on 16 vCPUs (AMD EPYC).", "Together these used 29 vCPU-minutes."]}}